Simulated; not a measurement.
{"formula": "Fe2OF3", "space_group": "C2", "property": "orbital make-up of the electronic states", "method": {"name": "r²SCAN+U (U = 2.5 eV on Fe), with Löwdin's projections of the states", "program": "our DFT code", "known_error": "In our tests on eleven compounds of Cr to Ni, VASP's U, which acts on other orbitals than our DFT code's, gave the d states 1 to 9 points more of the valence edge, in one made the lowest empty state another band's, and moved the d states' centre up by up to 0.4 eV and the anion's p down by up to 0.6 in the five where those were compared, while another choice of orbitals often changes a share by 10 to 60% of itself."}, "notes": ["Our DFT code projects the states on free atoms' orbitals, made orthogonal by Löwdin's method, and our own script averages over energy, so counts and shares are approximate.", "A shell's centre is the mean energy of the middle 80% of its filled states, over all its element's atoms, and its marks are the means around their 10% and 90% points. Its count includes its share of the bonds, so a formally empty shell has one too.", "What a shell has below the lowest energy that is counted, as in the 2s bands of N, O and F, is left out, so its count can be short.", "Energies are from the valence-band top, and states are counted down to −12 eV. A shell may have gaps between its marks, so its centre is a mean and needn't be a level. Weight in a distant band can pull a mark far out, and the centre too.", "The U lowers the filled states of the shell that it acts on and raises the empty ones, so these figures depend on its size.", "The shares of the highest filled and the lowest empty state are means over any states that are degenerate with them. Those within 0.3 eV can differ, since a flatter band nearby can outweigh that state.", "The rest of the states lies in shells that aren't named, such as most elements' outer s, or in no orbital, as between the atoms. Most metals' empty p shells aren't projected on, so their neighbours' counts and shares take in part of that weight.", "The remaining notes are on the crystal's structure and ground state.", "In our tests on five chlorides and bromides, the gap in r²SCAN with a U was up to 1.5 eV too narrow. We have tested no fluoride, whose gap may be several eV too narrow.", "r²SCAN+U can choose the wrong magnetic order, or give one to a crystal that really has none."], "caution": "The crystal's structure or ground state is in some doubt; see the notes after the results.", "structure": {"cell": {"a": 9.218, "b": 6.582, "c": 7.502, "beta": 113.79}, "sites": [["Fe", "2a", 0, 0, 0], ["Fe", "2b", 0, 0.9821, 0.5], ["Fe", "4c", 0.1661, 0.4642, 0.167], ["Fe", "4c", 0.1681, 0.4348, 0.6673], ["O", "2a", 0, 0.2899, 0], ["O", "4c", 0.1686, 0.1439, 0.6684], ["F", "2a", 0, 0.6788, 0], ["F", "4c", 0.0686, 0.4683, 0.3609], ["F", "4c", 0.0937, 0.9476, 0.3054], ["F", "4c", 0.1706, 0.7519, 0.6672], ["F", "4c", 0.2357, 0.966, 0.0265]], "relaxed_in": "r²SCAN+U (U = 2.5 eV on Fe)", "starting_structure": "a calculated one from the Materials Project"}, "values": {"filled_shells": {"Fe 3d": {"electrons_per_atom": 5.9, "centre_eV": -5.32, "lower_mark_eV": -8.7, "upper_mark_eV": -1.4}, "O 2p": {"electrons_per_atom": 5.2, "centre_eV": -3.79, "lower_mark_eV": -7.0, "upper_mark_eV": -2.1}, "F 2p": {"electrons_per_atom": 5.7, "centre_eV": -5.87, "lower_mark_eV": -7.7, "upper_mark_eV": -4.0}}, "shares_within_0.3_eV_of_the_valence_band_top_percent": {"Fe 3d": 96, "F 2p": 3}, "shares_within_0.3_eV_of_the_conduction_band_bottom_percent": {"Fe 3d": 94, "F 2p": 4, "O 2p": 1, "the rest": 1}, "shares_of_the_highest_filled_state_percent": {"Fe 3d": 98, "F 2p": 2}, "shares_of_the_lowest_empty_state_percent": {"Fe 3d": 96, "F 2p": 3}, "other_spins_edge_below_the_valence_band_top_eV": 1.43, "other_spins_edge_above_the_conduction_band_bottom_eV": 2.42, "top_and_bottom_have_opposite_spins": true}, "ground_state": {"method": "r²SCAN+U", "program": "our DFT code", "energy_above_hull_meV_per_atom": 38, "magnetic_order": "ferrimagnetic"}, "notes_on_the_results": {"notes": ["The remaining notes are on the crystal's structure and ground state.", "Another structure of this formula, one from the Materials Project in space group Amm2, lies 9 meV per atom below the crystal.", "The electrons with a U may settle in several states, and this is the lowest that a search found in this cell."]}, "run_times": {"this_property": ["Our DFT code, r²SCAN+U single point with density of states (18 atoms, 180 k-points, 968-point k-mesh for the density of states, spin-polarised): 5.5 min on 16 vCPUs (Intel Xeon)."]}}